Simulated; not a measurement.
{"film": "NbSi2", "face": "NbSi₂(10-12)", "precursor": "NbF5", "co_reactants": ["SiH4"], "about": "A calculated cycle of thermal atomic layer deposition (ALD), in growth on one face of the film itself, so it says nothing of nucleation on another material. Its values are calculated, and use a measurement only where they say so. The precursor and the process may never have been tried, and volatility wasn't calculated. * marks an adsorbed species, (g) a gas and (s) a solid. Formulas show which atoms are joined, and no multiple bonds.", "caveat": "In rev-vdW-DF2's tests of this slab with Cl, CO and an adatom, a finer k-mesh than the energies' moved an energy of adsorption by up to 0.006 eV (0.5%), a wider cell (where the site was the same) by 0.01 eV (1.0%), and more held layers by 0.03 eV (2.5%), where the percentages are of those energies' mean size.", "series": ["Thermal ALD on NbSi₂(10-12) with SiH4, in which the metal's precursor changes", "Thermal ALD on NbSi₂(10-12) from NbF5, in which the co-reactant changes", "Thermal ALD from NbF5 and SiH4, in which the film or its face changes"], "conditions": "NbF5 at 10 Pa for 2 s, then SiH4 at 100 Pa for 10 s, each followed by 5 s in vacuum. Single NbF5 units are in equilibrium with larger molecules, which are taken to land as such units with no barrier.", "method": {"slab": "The slab was cut from the crystal at rev-vdW-DF2's lattice (a = 4.810, c = 6.607 Å), and is 7.6 Å thick, with its lowest 52% of atoms held and Si outermost. In rev-vdW-DF2 it had the lowest surface energy, by only 1 to 3%, of 24 endings of 6 low-index faces that aren't polar, each in its smallest cell, at chemical potentials midway between those of the film's equilibria with its two neighbouring solids.", "dft": "Plane-wave PAW DFT in our DFT code. Each adsorbed fragment and each step was calculated alone on a slab about 11 to 14 Å wide. Learned potentials proposed poses and paths, and rev-vdW-DF2 gave the structures and the adsorbates' harmonic vibrations. r²SCAN+rVV10, optB88-vdW and RPBE are single points on those. optB88-vdW is close kin to rev-vdW-DF2, so their agreement shows little. RPBE has no dispersion, and can leave a molecule unbound on those structures, which acts as a false barrier to its landing, so its kinetics means little for bulky precursors.", "network": "The steps were listed by rule: the loss of each ligand, the scissions of small fragments, chosen transfers of H and of ligands, and the ways to volatile products. A step outside that list may be faster. A metal complex or silane that any of our cycles doses is taken only in the pose in which it lands, even where a step makes it on the face. Some have a form that is lower by 0.2 to about 2 eV, so such a step can be far too slow.", "rates": "Harmonic transition-state theory, on the adsorbates' own modes less a saddle's lowest, with those under 50 cm⁻¹ raised to that, and ideal gases with their full entropy. There's no tunnelling, and equivalent paths count once. Diffusion and a molecule's landing in its adsorbed state are assumed to have no barrier. An atom joins or leaves a solid, with no barrier, as a bare adatom. On a flat face a lone one usually lies well above the solid, so the last ligand may leave more easily at a real step or island. A metal atom can also do so with one of the face's O, as at a kink, and in a further run with one halogen. Either can give etching, which may or may not be real. Where DFT's layers of a compound film's own elements, or of Al or Zn, gather into islands, atoms also pass straight between those and the solids, which can speed etching as well as growth, though a step's values are a lone adatom's. Other atoms first have to leave theirs.", "simulation": "Our own mean-field rate equations, with 15 sites a nm² and nothing fitted to measurements, ran from the clean face for up to 100 cycles. Residues can go on building up for thousands, so even a growth that isn't marked as still changing may later fall, or stop. By-products never return, one with a metal, Si or B but no C or H leaves no faster than its vapour pressure in that functional allows (where it isn't also a reactant, and the calculated solids and 100 Pa of O2 can make it up; RPBE's is often many powers of ten above the others', and can give false etching), and the face keeps its structure. In a cycle, residues stay on top and block the face, and a solid that their chemical potentials favour is only noted. The precursor was also run by itself, on the steps that all its cycles on this face share, and once more with its metal's carbides, nitrides, oxides and phosphides free to grow and one atomic layer of the film within reach. Any carbon of its own can also become graphite, with no barrier, in a third such run, and in no other. In those three its own O, and its N except on a nitride, are crowded as its other fragments are. No other solid has a surface of its own, so the model can miss the growth of an oxide that ends a real window. The cycles ended sooner only where they repeated exactly, or were very slow to integrate. Any others are marked as still changing if their deposit varied by over 5% plus 0.005 atoms a nm² in the last 30, unless they swing. A swing's mean can depend on the time steps. The metal and each calculated compound of the film's two elements can grow, with no barrier to nucleation or to mixing, though a bare metal atom reaches a compound only through its pure solid, and one atomic layer of the earlier film can react in each cycle, or in the whole of a reactant's run by itself. Many windows rest on that depth. Si or B that nothing takes up stays adsorbed, so its dose limits itself by assumption. Bare foreign adatoms that are under 1e-20 a site name no solid, unless the face also holds islands of them, or bare carbon chains.", "crowding": "A fragment's binding weakens as in DFT's layers of it, or of one with the same two or more atoms other than H, and steeply beyond the densest, which a small cell can make too sharp for a large ligand. Any other, and NH3, is raised by the layer's spreading pressure times its van der Waals footprint, and if it's volatile by at most its binding. Any attraction in DFT's layers is left out, unless single atoms gather into islands. A gas with a calculated vapour pressure counts as volatile above 1e-4 Pa, a sharp switch that can itself start or stop the growth. Only this cycle's own layers lend their curves, so another cycle on this face may crowd the same fragment differently. A molecule that may lie on top of the layer takes almost no room, so one that evaporates slowly can pile up past a layer. A metal complex's saddle is raised as its reactants are, and any other by the mean of its two sides. There are no hydrogen bonds between unlike species, so NH3 and H2O are hindered too much. In 5678 of our rev-vdW-DF2 calculations of a fragment or a saddle in a layer of another, made after this rule was chosen, the mean rise was 0.52 eV, and 0.80 eV by this rule, whose mean error was 0.50 eV (77% of the rises' mean size). 40% of those layers were of O, CO, Cl or F, and 75% on pure metals. A full layer can jam, since a step's products need their whole size in it, which can give a false lack of growth. Growth can be very sensitive to those sizes: making one residue 7% smaller cut one cycle's a hundredfold, and giving fragments that differ only in H their own sizes, in place of one, moved some onsets by over 200 K, in several functionals alike. The model also assumes that H crowds only H, that bare metal atoms crowd only each other, that a co-reactant's own O, N, halogen, Si, B, Al or Zn species crowd only each other (but for O beside a halide or oxide precursor), and that all the rest crowd each other. In DFT's layers those groups do crowd each other. The assumption stands in for a real layer's defects and for reactions on top of it, so the groups' amounts can add up to more than a real face holds. One further run has a single group."}, "checks_against_measurements": ["This model missed our pass mark against published processes (70% of each outcome right, and temperatures within 50 K, better than guessing their median and 75% in order). So did an earlier version, whose cases guided its changes. It ran at its own doses, on flat faces, and is fitted to no case, but wasn't built blind to any. Growth counted, self-limited or not, at any temperature that the paper tried, unless one foreign solid stayed favoured. The figures are rev-vdW-DF2's. Its new cases are too few for a pass. Of 6 processes that grew the metal, it grew it in 3, but all of those are just old cases with one more dose. In 6 that grew an oxide or a nitride, it grew no metal, but nothing else either. For 7 precursors, its temperatures of decomposition were a mean 219 K from the published ones (42% of the absolute temperature; +162 K with its sign), or 120 K (23%; +40 K) if their carbon can become graphite, against 85 K for guessing their median. Many of the published ones are only upper bounds, and one is disputed. On the old cases, which are no test of the changes, it grew the metal in 19 of the 24 that did (RPBE in 4, and rev-vdW-DF2 in 2 if every adsorbate crowds every other), and wrongly in 3 of the 11 that didn't. It was off by 78 K (16%; +58 K) in 18 lowest reported temperatures of growth, against 47 K for guessing, and by 267 K (50%; +255 K) in 8 of decomposition, or 126 K (24%; +37 K) with graphite, against 86 K. Temperatures outside 50 to 650 °C count as those ends, and without graphite 9 of the 15 precursors didn't decompose below 650 °C. Most of the processes that grew the metal burn the ligands of Ru, Rh or Ir, and none confirms the model's growth from a chloride, or of a silicide or an aluminide.", "Against the tabulated enthalpies of 26 whole reactions of 12 precursors (halides, carbonyls and RuO₄), for each molecule of precursor, the mean absolute error was 1.57 eV (47% of the mean size) in rev-vdW-DF2, 1.59 (47%) in r²SCAN+rVV10, 1.94 (57%) in optB88-vdW and 1.76 (52%) in RPBE. Every one was too far uphill in every method, so the methods' spread doesn't show this error. VASP repeated three of them in all but RPBE, and was a further 0.05 to 0.36 eV uphill (2% to 13% of the error). In rev-vdW-DF2, 93 differences between them of over 0.3 eV (5.1 on average) were 15% off, and 95% had the right sign. So rev-vdW-DF2 missed our pass mark (0.5 eV and 15%). For 3 that burn two precursors' ligands, the mean absolute error was 5.53 eV (8.9% of the mean size) in rev-vdW-DF2, 4.46 (7.1%) in r²SCAN+rVV10, 5.67 (9.1%) in optB88-vdW and 4.88 (7.8%) in RPBE. So rev-vdW-DF2 missed our pass mark (the same).", "Against 15 barriers of small molecules on Ru, Rh, Ir and NiAl, derived from measurements (three are those of functionals that match molecular beams, one of them RPBE), the mean absolute error was 0.41 eV (46% of the mean size) in rev-vdW-DF2, 0.50 (55%) in r²SCAN+rVV10, 0.35 (39%) in optB88-vdW and 0.16 (18%) in RPBE. On average rev-vdW-DF2 put the 7 from the gas 0.56 eV (77%) too low, the 5 splittings on the surface 0.29 eV (31%) too low and the 3 recombinations 0.28 eV (22%) too high. In rev-vdW-DF2, 29 differences between them of over 0.2 eV (0.87 on average) were 58% off, and 86% had the right sign. So rev-vdW-DF2 missed our pass mark (0.2 eV and 25%, with differences under 50% off and 85% right in sign). RPBE met it. Trends between faces are barely tested. No measured case had a halogen, a precursor or a large ligand, or was on Mo or a silicide.", "Against 9 binding energies of H, O and small molecules on Ru, Rh and Ir, derived from measurements, the mean absolute error was 0.33 eV (29% of the mean size) in rev-vdW-DF2, 0.49 (43%) in r²SCAN+rVV10, 0.33 (29%) in optB88-vdW and 0.29 (25%) in RPBE. In rev-vdW-DF2, all of them were too strong. RPBE's error is mostly that of NH₃ and two alkanes, which it binds too weakly or not at all. In rev-vdW-DF2, 7 differences between them of over 0.2 eV (0.61 on average) were 25% off, and 100% had the right sign. So rev-vdW-DF2 missed our pass mark (0.2 eV and 25%, with differences under 50% off and 85% right in sign). Trends between faces are barely tested. No measured case had a halogen, a precursor or a large ligand, or was on Mo or a compound."], "this_network": {"fragments": 26, "steps": {"with a saddle": 31, "with no saddle on their lowest proposed path": 2, "with an estimated top": 1, "dropped, since a fragment of theirs falls apart by itself": 1}, "layers": 7}, "how_steps_are_given": "Each functional's list is the reaction energy and the barrier (electronic, in eV), and log10 of the rate constant per second at 200, 300 and 400 °C. All are for the bare face, and count from reactants that lie apart, so crowding changes them. A rate is the constant times each reactant's coverage, and a landing's is for one site at its dose's pressure. The bonds and the prefactor are rev-vdW-DF2's, and the prefactor goes with the electronic barrier at 300 °C. The lists of fastest steps rank only scissions, chosen transfers and desorption, and not additions or most other reverse steps, which may be faster.", "cycle": {"simulation": "rev-vdW-DF2's at 250 °C", "outcome": "self-limited growth; a dose converts or removes nearly all of the main solid within reach, so the amounts may depend on that assumed depth", "its last cycle's balance for each Nb atom, to two figures, without traces but with side reactions, which an endless supply of gas can make huge": "NbF5(g) + 3.4 SiH4(g) → NbSi2(s) + 1.1 SiF4(g) + 0.062 SiHF3(g) + 0.048 SiH2F2(g) + 0.12 SiH3F(g) + 6.5 H2(g)", "route": "One closed route along that cycle's net flows, for one unit of NbSi2. Others run beside it, so its net reaction needn't be the balance.", "net": {"reaction": "NbF5(g) + 13/4 SiH4(g) → NbSi2(s) + 5/4 SiF4(g) + 13/2 H2(g)", "electronic energy, and free energy at 200, 300 and 400 °C with each gas at 1 bar, in eV": {"rev-vdW-DF2": [-3.77, -5.41, -5.72, -6.04], "r²SCAN+rVV10": [-3.97, -5.62, -5.93, -6.25], "optB88-vdW": [-3.23, -4.87, -5.18, -5.51], "RPBE": [-2.74, -4.39, -4.7, -5.02]}, "agreement": "The functionals agree on the sign at 300 °C, where they differ by up to 1.23 eV, or 23% of its mean size.", "by_other_methods": {"about": "Enthalpy at 298 K, partly from measurement. The gases and the solid's free atoms are in each method, in Gaussians, with rev-vdW-DF2's vibrations. The atoms condense by their elements' measured enthalpies of sublimation (CRC Handbook, 2000), and a compound forms from its elements in rev-vdW-DF2. It has no spin–orbit coupling, whose lowering of a heavy atom would put deposition further downhill. No rate or simulation uses it. Against the tabulated enthalpies of 12 reductions of gaseous halides and oxides by H₂, the mean absolute error was 0.46 eV (20% of the mean size) in ωB97M-V, 0.55 (23%) in ωB97M(2) and 0.35 (15%) in CCSD(T). So ωB97M-V missed our pass mark (0.5 eV and 15%). On the 26 reactions by which the slabs' methods were checked, the mean absolute error was 0.72 eV (21% of the mean size) in ωB97M-V, 0.85 (25%) in ωB97M(2) and 0.32 (9.4%) in CCSD(T). On the 3 that burn ligands, the mean absolute error was 1.68 eV (2.7% of the mean size) in ωB97M-V, 1.68 (2.7%) in ωB97M(2) and 0.32 (2.1%) in CCSD(T) (on the 1 that gave a value). No scored case had Rh or Ir.", "enthalpy_at_25_°C_eV": {"CCSD(T)": -5.42, "ωB97M-V": -4.86, "ωB97M(2)": -4.68}}}, "doses": [{"dose": "NbF5", "sum": "1.321 NbSi2(s) + NbF5(g) → 0.4643 Nb5Si3(s) + 5/4 SiF4(g)", "steps": [{"step": "NbF5(g) → NbF5*", "rev-vdW-DF2": [-0.71, 0.0, 3.8, 3.7, 3.7], "r²SCAN+rVV10": [-1.01, 0.0, 3.8, 3.7, 3.7], "optB88-vdW": [-0.78, 0.0, 3.8, 3.7, 3.7], "RPBE": [0.67, 0.67, -8.5, -7.1, -6.0]}, {"step": "NbF5* → NbF4* + F*", "rev-vdW-DF2": [-0.71, 0.01, 12.5, 12.6, 12.6], "r²SCAN+rVV10": [-0.67, 0.03, 12.4, 12.5, 12.5], "optB88-vdW": [-0.71, 0.01, 12.5, 12.5, 12.6], "RPBE": [-1.14, 0.0, 13.0, 13.0, 12.9], "bonds_at_the_saddle": "Nb–F 2.71 Å", "log10_prefactor": 12.7}, {"step": "NbF4* → NbF3* + F*", "rev-vdW-DF2": [-0.24, 0.47, 7.4, 8.2, 8.8], "r²SCAN+rVV10": [-0.5, 0.18, 10.5, 10.8, 11.0], "optB88-vdW": [-0.2, 0.45, 7.6, 8.4, 9.0], "RPBE": [0.03, 0.63, 5.6, 6.8, 7.6], "bonds_at_the_saddle": "Nb–F 3.55 Å", "log10_prefactor": 12.4}, {"step": "NbF3* → NbF2* + F*", "note": "Its lowest proposed path had no saddle. Any further barrier is the height of a pose on that path over the lowest one.", "rev-vdW-DF2": [-0.15, 0.08, 11.8, 11.9, 12.0], "r²SCAN+rVV10": [-0.22, 0.22, 10.3, 10.7, 11.0], "optB88-vdW": [-0.13, 0.12, 11.3, 11.6, 11.7], "RPBE": [-0.2, 0.01, 12.6, 12.6, 12.6], "log10_prefactor": 12.6}, {"step": "NbF2* → NbF* + F*", "rev-vdW-DF2": [-0.36, 0.47, 7.7, 8.6, 9.2], "r²SCAN+rVV10": [-0.28, 0.69, 5.4, 6.7, 7.6], "optB88-vdW": [-0.29, 0.52, 7.2, 8.2, 8.9], "RPBE": [-0.41, 0.39, 8.6, 9.3, 9.8], "bonds_at_the_saddle": "Nb–F 3.17 Å", "log10_prefactor": 12.8}, {"step": "NbF* → Nb* + F*", "rev-vdW-DF2": [0.86, 0.86, 3.1, 4.8, 6.0], "r²SCAN+rVV10": [0.6, 0.85, 3.2, 4.7, 5.8], "optB88-vdW": [0.85, 0.85, 3.2, 4.9, 6.0], "RPBE": [1.08, 1.08, 0.8, 2.9, 4.4], "bonds_at_the_saddle": "Nb–F 2.82 Å", "log10_prefactor": 12.4}, {"step": "Nb* → Nb(s)", "reaction_energy_eV": {"rev-vdW-DF2": -0.3, "r²SCAN+rVV10": 0.05, "optB88-vdW": -0.34, "RPBE": -0.16}}, {"step": "SiF4* → SiF4(g)", "times": "5/4", "rev-vdW-DF2": [0.22, 0.22, 12.9, 13.1, 13.1], "r²SCAN+rVV10": [0.26, 0.26, 12.5, 12.8, 13.0], "optB88-vdW": [0.3, 0.3, 12.1, 12.5, 12.7], "RPBE": [-0.08, 0.0, 13.0, 13.1, 13.1], "log10_prefactor": 15.0}, {"step": "SiF3* + F* → SiF4*", "times": "5/4", "rev-vdW-DF2": [0.31, 0.95, 2.0, 3.7, 5.0], "r²SCAN+rVV10": [0.27, 0.94, 2.1, 3.9, 5.1], "optB88-vdW": [0.26, 0.91, 2.4, 4.1, 5.3], "RPBE": [-0.02, 0.86, 3.0, 4.6, 5.7], "bonds_at_the_saddle": "Si–F 1.73 Å", "log10_prefactor": 12.1}, {"step": "SiF2* + F* → SiF3*", "times": "5/4", "rev-vdW-DF2": [-0.26, 0.0, 12.9, 12.9, 12.8], "r²SCAN+rVV10": [-0.26, 0.0, 12.9, 12.8, 12.7], "optB88-vdW": [-0.29, 0.0, 12.9, 12.8, 12.8], "RPBE": [-0.35, 0.0, 13.0, 13.1, 13.1], "bonds_at_the_saddle": "Si–F 2.23 Å", "log10_prefactor": 12.9}, {"step": "5/7 NbSi2(s) → 1/7 Nb5Si3(s) + Si*", "times": "13/4", "reaction_energy_eV": {"rev-vdW-DF2": 0.27, "r²SCAN+rVV10": 0.28, "optB88-vdW": 0.15, "RPBE": 0.23}}, {"step": "1/2 Nb(s) + Si* → 1/2 NbSi2(s)", "times": "2", "reaction_energy_eV": {"rev-vdW-DF2": -0.68, "r²SCAN+rVV10": -0.78, "optB88-vdW": -0.56, "RPBE": -0.66}}, {"step": "Si* + F* → SiF*", "times": "5/4", "rev-vdW-DF2": [-0.3, 0.96, 2.9, 4.7, 5.9], "r²SCAN+rVV10": [-0.28, 1.02, 2.3, 4.2, 5.5], "optB88-vdW": [-0.19, 1.04, 2.1, 4.0, 5.4], "RPBE": [-0.39, 1.03, 2.2, 4.1, 5.4], "bonds_at_the_saddle": "F–Si 2.00 Å", "log10_prefactor": 13.2}, {"step": "SiF* + F* → SiF2*", "times": "5/4", "rev-vdW-DF2": [0.26, 0.7, 5.3, 6.6, 7.6], "r²SCAN+rVV10": [0.33, 0.83, 3.9, 5.5, 6.6], "optB88-vdW": [0.16, 0.69, 5.5, 6.8, 7.7], "RPBE": [0.17, 0.77, 4.7, 6.1, 7.1], "bonds_at_the_saddle": "F–Si 1.93 Å", "log10_prefactor": 12.8}]}, {"dose": "SiH4", "sum": "0.4643 Nb5Si3(s) + 13/4 SiH4(g) → 2.321 NbSi2(s) + 13/2 H2(g)", "steps": [{"step": "SiH4(g) → SiH4*", "times": "13/4", "rev-vdW-DF2": [-0.85, 0.0, 5.2, 5.1, 5.1], "r²SCAN+rVV10": [-0.91, 0.0, 5.2, 5.1, 5.1], "optB88-vdW": [-0.69, 0.0, 5.2, 5.1, 5.1], "RPBE": [-0.22, 0.0, 4.1, 3.8, 3.6]}, {"step": "SiH4* → SiH3* + H*", "times": "13/4", "rev-vdW-DF2": [-0.51, 0.03, 13.0, 13.1, 13.1], "r²SCAN+rVV10": [-0.61, 0.04, 13.0, 13.1, 13.1], "optB88-vdW": [-0.59, 0.05, 13.0, 13.0, 13.1], "RPBE": [-0.5, 0.04, 13.0, 13.1, 13.1], "bonds_at_the_saddle": "Si–H 1.98 Å", "log10_prefactor": 13.3}, {"step": "SiH3* → SiH2* + H*", "times": "13/4", "rev-vdW-DF2": [-0.4, 0.15, 12.4, 12.5, 12.6], "r²SCAN+rVV10": [-0.42, 0.2, 11.9, 12.1, 12.3], "optB88-vdW": [-0.23, 0.34, 10.4, 10.9, 11.2], "RPBE": [-0.38, 0.17, 12.2, 12.3, 12.5], "bonds_at_the_saddle": "Si–H 2.27 Å", "log10_prefactor": 13.9}, {"step": "SiH2* → SiH* + H*", "times": "13/4", "rev-vdW-DF2": [-0.38, 0.03, 13.0, 13.1, 13.1], "r²SCAN+rVV10": [-0.47, 0.01, 13.0, 13.1, 13.1], "optB88-vdW": [-0.39, 0.04, 13.0, 13.1, 13.1], "RPBE": [-0.31, 0.08, 12.7, 12.8, 12.8], "bonds_at_the_saddle": "Si–H 1.97 Å", "log10_prefactor": 13.3}, {"step": "SiH* → Si* + H*", "times": "13/4", "rev-vdW-DF2": [0.01, 0.75, 6.1, 7.4, 8.3], "r²SCAN+rVV10": [0.0, 0.91, 4.4, 6.0, 7.1], "optB88-vdW": [-0.05, 0.79, 5.7, 7.1, 8.1], "RPBE": [0.01, 0.77, 5.9, 7.2, 8.2], "bonds_at_the_saddle": "Si–H 1.95 Å", "log10_prefactor": 14.0}, {"step": "1/7 Nb5Si3(s) + Si* → 5/7 NbSi2(s)", "times": "13/4", "reaction_energy_eV": {"rev-vdW-DF2": -0.27, "r²SCAN+rVV10": -0.28, "optB88-vdW": -0.15, "RPBE": -0.23}}, {"step": "2 H* → H2*", "times": "13/2", "note": "Its top is the highest of several saddles.", "rev-vdW-DF2": [0.68, 1.35, -0.7, 1.9, 3.7], "r²SCAN+rVV10": [0.78, 1.51, -2.5, 0.4, 2.5], "optB88-vdW": [0.68, 1.31, -0.3, 2.2, 4.0], "RPBE": [0.61, 1.27, 0.1, 2.6, 4.3], "bonds_at_the_saddle": "H–H 0.77 Å", "log10_prefactor": 13.7}, {"step": "H2* → H2(g)", "times": "13/2", "rev-vdW-DF2": [0.23, 0.23, 13.0, 13.1, 13.1], "r²SCAN+rVV10": [0.3, 0.3, 12.4, 12.8, 13.1], "optB88-vdW": [0.16, 0.16, 13.0, 13.1, 13.1], "RPBE": [0.02, 0.02, 13.0, 13.1, 13.1], "log10_prefactor": 15.1}]}]}, "competing_reactions": {"fastest_steps_of_each_reactant_and_ligand": {"NbF5*": [{"step": "NbF5* → NbF4* + F*", "values": "as above"}, {"step": "NbF5* → NbF5(g)", "rev-vdW-DF2": [0.71, 0.71, 10.6, 11.8, 12.6], "r²SCAN+rVV10": [1.01, 1.01, 7.4, 9.1, 10.3], "optB88-vdW": [0.78, 0.78, 9.9, 11.1, 12.0], "RPBE": [-0.67, 0.0, 13.0, 13.1, 13.1], "log10_prefactor": 18.0}, {"step": "NbF5* + Si* → NbF4* + SiF*", "rev-vdW-DF2": [-1.01, 0.63, 6.3, 7.4, 8.2], "r²SCAN+rVV10": [-0.95, 0.82, 4.2, 5.7, 6.8], "optB88-vdW": [-0.9, 0.73, 5.1, 6.5, 7.4], "RPBE": [-1.53, 0.64, 6.2, 7.3, 8.2], "bonds_at_the_saddle": "Nb–F 2.02 Å, F–Si 2.27 Å", "log10_prefactor": 12.9}], "SiH4*": [{"step": "SiH4* → SiH3* + H*", "values": "as above"}, {"step": "SiH4* → SiH4(g)", "rev-vdW-DF2": [0.85, 0.85, 7.3, 8.8, 9.9], "r²SCAN+rVV10": [0.91, 0.91, 6.7, 8.3, 9.4], "optB88-vdW": [0.69, 0.69, 9.1, 10.3, 11.1], "RPBE": [0.22, 0.22, 13.0, 13.1, 13.1], "log10_prefactor": 16.3}, {"step": "SiH4* + F* → SiH3* + HF*", "rev-vdW-DF2": [0.99, 1.56, -2.3, 0.5, 2.5], "r²SCAN+rVV10": [1.1, 1.75, -4.3, -1.1, 1.1], "optB88-vdW": [0.94, 1.65, -3.3, -0.3, 1.8], "RPBE": [0.71, 1.48, -1.4, 1.2, 3.1], "bonds_at_the_saddle": "Si–H 2.25 Å, H–F 1.11 Å", "log10_prefactor": 14.2}]}, "the_precursor_alone": {"about": "One dose and purge of the precursor on the clean face at 400 °C, in rev-vdW-DF2's simulation.", "gases_given_off_less_taken_up_per_nm2": {"NbF5(g)": -7.3, "SiF4(g)": 6.3, "NbF4(g)": 1.7, "SiF2(g)": 0.047}, "left_on_each_nm2": {"NbF*": 4.5, "F*": 0.35}, "one_of_its_routes": "0.1786 NbSi2(s) + NbF5(g) → 0.03571 Nb5Si3(s) + NbF4(g) + 1/4 SiF4(g)", "steps": [{"step": "NbF5(g) → NbF5*", "values": "as above"}, {"step": "NbF5* → NbF4* + F*", "values": "as above"}, {"step": "NbF4* → NbF4(g)", "rev-vdW-DF2": [2.17, 2.17, -4.8, -0.9, 1.7], "r²SCAN+rVV10": [2.27, 2.27, -5.9, -1.9, 0.9], "optB88-vdW": [2.2, 2.2, -5.1, -1.2, 1.5], "RPBE": [1.26, 1.26, 4.9, 7.0, 8.5], "log10_prefactor": 18.1}, {"step": "5/7 NbSi2(s) → 1/7 Nb5Si3(s) + Si*", "times": "1/4", "values": "as above"}, {"step": "Si* + F* → SiF*", "times": "1/4", "values": "as above"}, {"step": "SiF* + F* → SiF2*", "times": "1/4", "values": "as above"}, {"step": "SiF2* + F* → SiF3*", "times": "1/4", "values": "as above"}, {"step": "SiF3* + F* → SiF4*", "times": "1/4", "values": "as above"}, {"step": "SiF4* → SiF4(g)", "times": "1/4", "values": "as above"}]}, "by_thermodynamics": {"about": "Each reactant's most favourable overall reaction by itself or with the film, whatever its rate, among the calculated solids and this network's gases, by rev-vdW-DF2's free energy at 300 °C.", "NbF5": {"reaction": "1.321 NbSi2(s) + NbF5(g) → 0.4643 Nb5Si3(s) + 5/4 SiF4(g)", "electronic energy, and free energy at 200, 300 and 400 °C with each gas at 1 bar, in eV": {"rev-vdW-DF2": [-1.81, -1.79, -1.79, -1.8], "r²SCAN+rVV10": [-2.28, -2.26, -2.26, -2.26], "optB88-vdW": [-1.94, -1.92, -1.92, -1.92], "RPBE": [-1.56, -1.54, -1.54, -1.54]}, "agreement": "The functionals agree on the sign at 300 °C, where they differ by up to 0.72 eV, or 38% of its mean size."}, "SiH4": {"reaction": "SiH4(g) → Si(s) + 2 H2(g)", "electronic energy, and free energy at 200, 300 and 400 °C with each gas at 1 bar, in eV": {"rev-vdW-DF2": [-0.24, -0.74, -0.84, -0.94], "r²SCAN+rVV10": [-0.18, -0.69, -0.78, -0.88], "optB88-vdW": [-0.2, -0.7, -0.8, -0.9], "RPBE": [0.0, -0.51, -0.6, -0.7]}, "agreement": "The functionals agree on the sign at 300 °C, where they differ by up to 0.24 eV, or 32% of its mean size."}}, "decomposition_in_the_gas": {"method": "Single points in Gaussian bases in our DFT code, on PBE0-D3(BJ) structures, for the single steps that a search with the learned potential OrbMol-v2 found likeliest. Saddles have transition-state theory's rates, and bonds that break without one a ceiling, from rejoining at every collision. The rates are for 10 Pa of the vapour in 100 Pa of N2, and are forward ones alone, so less is lost where the products rejoin. Surfaces, chains and routes of several steps aren't counted, and can be far faster. Against 5 measured rates of silanes' and aluminium alkyls' eliminations at high pressure, the rates were off by a mean factor of 18.1 in ωB97M-V, 19.8 in PBE0-D3(BJ) and 86.0 in r²SCAN-D4. As free-energy barriers, in ωB97M-V, 8 differences between them of over 0.2 eV (0.68 on average) were 29% off, and 100% had the right sign. So ωB97M-V missed our pass mark (tenfold, with differences under 50% off and 85% right in sign). No transition metal's rate was checked, nor the slowing at low pressure. These rates aren't in the simulation.", "NbF5": {"fastest_at_400_°C": "NbF5 → NbF4 + F", "doubts": ["Some of these results are doubtful; see the notes after them."], "log10 of a ceiling on the calculated channels' forward rate per second at 200, 300 and 400 °C": {"ωB97M-V": [-38.3, -28.5, -21.6], "PBE0-D3(BJ)": [-37.7, -28.0, -21.2], "r²SCAN-D4": [-41.2, -30.9, -23.7], "ωB97M(2)": [-39.0, -29.1, -22.1], "CCSD(T)": [-38.6, -28.7, -21.8]}, "notes_on_the_results": {"doubts": ["The splitting of Nb2F10 or Nb3F15 isn't counted as decomposition. In ωB97M-V, 25.3% of the formula units in 10 Pa are single NbF5 at 100 °C, and 100% at 400 °C. The total lacks their reactions with each other, and the oligomers' own channels."]}}, "SiH4": {"fastest_at_400_°C": "SiH4 → SiH2 + H2", "doubts": ["This molecule is one of the check's. At 837 °C and high pressure, ωB97M-V's rate for single molecules is 7.4 times too slow."], "log10 of the calculated channels' forward rate per second at 200, 300 and 400 °C": {"ωB97M-V": [-13.9, -9.4, -6.3], "PBE0-D3(BJ)": [-14.8, -10.2, -6.9], "r²SCAN-D4": [-15.2, -10.5, -7.2], "ωB97M(2)": [-14.9, -10.2, -7.0], "CCSD(T)": [-14.4, -9.8, -6.7]}}}}, "simulated_growth": {"about": "Simulated every 25 °C. Growth is the metal's atoms a nm² in the last cycle, and counts from 0.15. It's unlimited, as in chemical vapour deposition, if it's over 30 or if a dose of the precursor by itself still deposits over a quarter as much after 200 to 1,900 s of it, on the shared steps, which lack any traps or routes that this cycle's add. That deposit may then still be changing, by tenfold or more. What one reactant deposits otherwise is named at about that share, and etching is a net loss of the metal. Such rates assume an endless supply of gas. Self-limited growth needn't be saturated, since the cycle may clear the residues that stop a reactant by itself. A window is where growth is self-limited, the metal's share of the deposit is within 9 at.% of the film's, the precursor doesn't go on depositing with its residues, and no foreign solid is named. One is named only if it's favoured at the end of every dose (in unlimited growth, of the precursor's), among the elements and the incomplete set of compounds, nearly all binary, that were calculated. The face also has to hold over one atom a nm² of each of its foreign elements, even if only in whole ligands, so a solid may be favoured within a window too. Of several, the one that gains most for each of its atoms is named, though another may be more stable. All four functionals put every checked deposition from a halide, a carbonyl or RuO4 too far uphill, by about half of its enthalpy's mean size, so a lack of growth, or etching, may be false even where they agree.", "doubt": "In rev-vdW-DF2 at 100 and 150 to 400 °C a dose converts or removes nearly all of the main solid in the one layer within reach, so with a deeper reach it might go on. Near or below the simulated amounts of H* and Si*, DFT's layers rebuild the face or react, so their saturation is unsure, and a real face may go on reacting.", "rev-vdW-DF2": {"outcomes": {"50 to 75 °C": "self-limited growth, off the film's composition", "100 °C": "self-limited growth; a dose converts or removes nearly all of the main solid within reach, so the amounts may depend on that assumed depth", "125 °C": "self-limited growth", "150 to 650 °C": "self-limited growth; a dose converts or removes nearly all of the main solid within reach, so the amounts may depend on that assumed depth"}, "°C": [100, 150, 200, 250, 300, 350, 400], "Nb in a cycle": [6.5, 12, 13, 14, 14, 14, 13], "Si in a cycle": [13, 24, 26, 27, 28, 28, 26], "Nb from the precursor alone": [-0.011, -0.01, -0.03, -0.033, -0.031, -0.061, "etches all within reach"]}, "r²SCAN+rVV10": {"outcomes": {"50 °C": "no growth of NbSi2, with solid NbH2 (which is unstable to its elements at 300 °C, and so stands for an impure film) favoured", "75 °C": "self-limited growth, off the film's composition, with solid NbH2 (which is unstable to its elements at 300 °C, and so stands for an impure film) favoured", "100 to 125 °C": "self-limited growth, off the film's composition", "150 to 550 °C": "self-limited growth; a dose converts or removes nearly all of the main solid within reach, so the amounts may depend on that assumed depth", "575 °C": "no growth of NbSi2; a dose converts or removes nearly all of the main solid within reach, so the amounts may depend on that assumed depth", "600 to 650 °C": "etching; a dose converts or removes nearly all of the main solid within reach, so the amounts may depend on that assumed depth"}, "°C": [100, 150, 200, 250, 300, 350, 400], "Nb in a cycle": [2.5, 7.9, 13, 13, 13, 14, 14], "Si in a cycle": [1.5, 16, 25, 26, 27, 28, 27], "Nb from the precursor alone": [0, -0.068, -0.03, -0.043, -0.099, "etches all within reach", "etches all within reach"], "at_50_°C_where_the_cycles_give_no_growth": {"left_on_each_nm2": {"H*": 12, "NbF*": 4.8, "Nb*": 4.7}, "most_limiting_step": "2 H* → H2*, in the dose and purge of SiH4. Its barrier on the bare face is 1.51 eV. Made ten times faster both ways, it raises the growth a few cycles later from 5.2e-05 to 0.0063, the most of 22 tried that pile up no residue. Over the last 20 of 200 more cycles the mean growth is 0.25 with that haste, and 0.043 without."}}, "optB88-vdW": {"outcomes": {"50 to 75 °C": "self-limited growth, off the film's composition", "100 to 650 °C": "self-limited growth; a dose converts or removes nearly all of the main solid within reach, so the amounts may depend on that assumed depth"}, "°C": [100, 150, 200, 250, 300, 350, 400], "Nb in a cycle": [6.4, 12, 13, 14, 14, 14, 13], "Si in a cycle": [12, 24, 26, 27, 28, 28, 26], "Nb from the precursor alone": [-0.0051, -0.05, -0.052, -0.032, -0.051, "etches all within reach", "etches all within reach"]}, "RPBE": {"outcomes": {"50 to 650 °C": "no growth of NbSi2"}, "°C": [100, 150, 200, 250, 300, 350, 400], "Nb in a cycle": [0, 0, 0, 0, 0, 0, 0], "Si in a cycle": [0, 0, 0, 0, 0, 0, 0], "Nb from the precursor alone": [0, 0, 0, 0, 0, 0, 0], "at_400_°C_where_the_cycles_give_no_growth": {"left_on_each_nm2": {"Si*": 16}, "most_limiting_step": "NbF4* → NbF3* + F*, in the dose and purge of NbF5. Its barrier on the bare face is 0.63 eV. Made ten times faster both ways, it raises the growth a few cycles later from 1.3e-06 to 6.1e-06, the most of 17 tried that pile up no residue. Over the last 20 of 200 more cycles the mean growth is 6.1e-06 with that haste, and 1.3e-06 without."}}, "rev-vdW-DF2, if every adsorbate crowds every other": {"50 °C": "self-limited growth, off the film's composition", "325 to 650 °C": "no growth of NbSi2"}, "rev-vdW-DF2, if a metal atom can join or leave the film with one halogen, as at a kink": {"50 to 75 °C": "self-limited growth, off the film's composition", "100 °C": "self-limited growth; a dose converts or removes nearly all of the main solid within reach, so the amounts may depend on that assumed depth", "150 to 650 °C": "self-limited growth; a dose converts or removes nearly all of the main solid within reach, so the amounts may depend on that assumed depth"}}, "one_simulated_cycle": {"about": "Cycle 3 of rev-vdW-DF2's simulation at 250 °C, on each nm². Only the largest amounts are given.", "doses": [{"dose": "NbF5", "gases_given_off_less_taken_up": {"SiF4(g)": 16, "NbF5(g)": -14, "SiHF3(g)": 0.1, "SiF2(g)": 0.013}, "left_after_its_purge": {"F*": 3.3, "NbF*": 1.9}, "change_in_solids": {"NbSi2(s)": -5.0, "Nb5Si3(s)": 3.3, "Nb3Si2(s)": 0.042}}, {"dose": "SiH4", "gases_given_off_less_taken_up": {"H2(g)": 88, "SiH4(g)": -46, "SiH3F(g)": 1.6, "SiHF3(g)": 0.74, "SiH2F2(g)": 0.66}, "left_after_its_purge": {"Si*": 16, "H*": 0.1}, "change_in_solids": {"NbSi2(s)": 19, "Nb5Si3(s)": -3.3, "Nb3Si2(s)": -0.042}}]}, "simulated_window_up_to_400_°C": {"rev-vdW-DF2": "100 to 400 °C", "r²SCAN+rVV10": "150 to 400 °C", "optB88-vdW": "100 to 400 °C", "RPBE": "none", "agreement": "The functionals disagree on whether there is one.", "rev-vdW-DF2, if every adsorbate crowds every other": "75 to 300 °C", "rev-vdW-DF2, if a metal atom can join or leave the film with one halogen, as at a kink": "100 to 400 °C", "self-limited growth, without the window's other conditions": {"rev-vdW-DF2": "50 to 400 °C", "r²SCAN+rVV10": "75 to 400 °C", "optB88-vdW": "50 to 400 °C", "RPBE": "none"}}}